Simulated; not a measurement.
{"formula": "Ce2Ti2SiO9", "space_group": "C2/m", "property": "surface energy and band edges", "of": {"face": "(1 0 0)", "termination": "O, with Ce at 0.74 Å beneath it as cut"}, "method": {"name": "r²SCAN+U (U = 1 eV on Ce and 1.4 eV on Ti) on a slab", "program": "dft"}, "notes": ["The cut isn't flat, but goes round some atoms.", "The cut breaks 18.3 Ce–O (2.24 to 2.60 Å) bonds per nm², for the two new faces together.", "In the slab, the orbitals that have a U started from the crystal's own filling. The free atoms were slightly shaken. The outer ions' other fillings weren't searched, and one may lie lower.", "The slab is bare and stoichiometric. A learned potential (PET-OMat) chose its cut and starting positions, from which r²SCAN+U relaxed it.", "The remaining notes are on the crystal's structure and ground state.", "In our tests on UO₂, CeO₂ and CeF₃, the gap in r²SCAN+U was about 1 to 3 eV too narrow (against the measured gaps in Chen and Kaltsoyannis, J. Phys. Chem. C 126, 11426, 2022; Lukens et al., Chemical Science, 2023; and Itoh et al., Journal of Luminescence, 2009).", "r²SCAN+U can choose the wrong magnetic order, or give one to a crystal that really has none."], "caution": "Some of these results are doubtful; see the notes after them.", "values": {"surface_energy_J_per_m2": null, "ionisation_energy_eV": null, "electron_affinity_eV": null}, "structure": {"cell": {"a": 16.933, "b": 5.741, "c": 7.61, "beta": 111.17}, "sites": [["Ce", "4i", 0.1045, 0, 0.6929], ["Ce", "4i", 0.2102, 0, 0.3031], ["Ti", "4g", 0, 0.2422, 0], ["Ti", "4i", 0.4172, 0, 0.549], ["Si", "4i", 0.3371, 0, 0.0205], ["O", "4h", 0, 0.2759, 0.5], ["O", "4i", 0.0236, 0, 0.1796], ["O", "4i", 0.2427, 0, 0.8722], ["O", "4i", 0.3466, 0, 0.2391], ["O", "4i", 0.473, 0, 0.8137], ["O", "8j", 0.1183, 0.2576, 0.0154], ["O", "8j", 0.1614, 0.2586, 0.4816]], "relaxed_in": "r²SCAN+U (U = 1 eV on Ce and 1.4 eV on Ti)", "starting_structure": "a calculated one from the Materials Project", "slab": {"atoms": 56, "thickness_A": 15.8, "surface_cell": {"a": 5.74, "b": 7.61, "gamma": 90.0}}}, "ground_state": {"method": "r²SCAN+U", "program": "dft", "energy_above_hull_meV_per_atom": 1, "magnetic_order": "antiferromagnetic", "kind_of_order_is_decided_in_this_method": false}, "notes_on_the_results": {"notes": ["The slab, or the cell that it's set against, may not have kept the crystal's state of spins and orbitals. So its figures are unreliable, and none is given as a value.", "The remaining notes are on the crystal's structure and ground state.", "The magnetic order is undecided, since the lowest states are too close to rank with confidence."], "on_the_method": {"known_error": "None applies, since it gives no value."}}, "run_times": {"this_property": ["The learned potential PET-OMat, first guess at the structure, which DFT may not use (28 atoms): 11 s on 4 vCPUs (AMD EPYC).", "The learned potential PET-OMat, screening and relaxations of candidate slabs, 5 runs: from 11 s (at most 96 atoms) to 14 min (at most 96 atoms, 11 faces) on 16 vCPUs, summing to 32 min.", "r²SCAN+U relaxation in a fixed cell, with its SCF unconverged, 4 runs (112 atoms, 6 k-points, spin-polarised, cell with vacuum): 42 min to 2.1 h each on 32 vCPUs (Intel Xeon), summing to 5.0 h.", "r²SCAN+U relaxation in a fixed cell, with its SCF unconverged, 2 runs (spin-polarised): 23 min (56 atoms, 12 k-points, cell with vacuum) and 31 min (28 atoms, 100 k-points, 6 steps) on 16 vCPUs.", "r²SCAN+U relaxation in a fixed cell, out of memory, 2 runs (112 atoms, 6 k-points, spin-polarised, cell with vacuum): 2 to 3 s each on 32 vCPUs (Intel Xeon).", "r²SCAN+U relaxation in a fixed cell, 2 runs (spin-polarised): 68 min (56 atoms, 12 k-points, cell with vacuum, 10 steps) and 2.1 h (28 atoms, 100 k-points, 14 steps) on 32 vCPUs.", "r²SCAN+U single point, 2 runs (spin-polarised): 3.1 min (28 atoms, 100 k-points) and 20 min (56 atoms, 20 k-points, cell with vacuum) on 16 vCPUs (Intel Xeon).", "r²SCAN+U single point, with its SCF unconverged (56 atoms, 20 k-points, spin-polarised, cell with vacuum): 63 min on 16 vCPUs (Intel Xeon).", "r²SCAN+U single point, with its SCF unconverged (56 atoms, 20 k-points, spin-polarised, cell with vacuum): 7.8 h on 32 vCPUs (Intel Xeon).", "r²SCAN+U single point with band energies, 2 runs (28 atoms, bands at 1 k-point, spin-polarised): 51 s (30 k-points) and 88 s (60 k-points) on 16 vCPUs (AMD EPYC).", "HSE06 single point with band energies, with its SCF unconverged, 2 runs (28 atoms, 30 k-points, bands at 3 k-points, spin-polarised): 4.7 to 5.4 min each on 16 vCPUs (Intel Xeon).", "PBEsol+U single point, 2 runs (28 atoms, 9 k-points, spin-polarised): 38 s to 4.0 min each on 4 vCPUs (AMD EPYC).", "PBEsol+U search for the lowest filling of the orbitals (28 atoms, 9 k-points, spin-polarised, light settings): 1.9 min on 4 vCPUs (AMD EPYC).", "HSE06 single point with band energies (28 atoms, 30 k-points, bands at 3 k-points, spin-polarised): 16 min on 16 vCPUs (Intel Xeon).", "Together these used 568 vCPU-hours.", "These runs were for 3 cuts of its faces together."]}}